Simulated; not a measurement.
{"formula": "Sr2Pt3GaAl4", "space_group": "P-4m2", "property": "orbital make-up of the electronic states", "method": {"name": "r²SCAN, with Löwdin's projections of the states", "program": "our DFT code", "known_error": "In our tests on 61 crystals, our DFT code and VASP agreed within 0.05 eV on a centre and 1 point on a share nine times in ten, but another choice of orbitals often changes a share by 10 to 60% of itself, and typically moves a centre by 0.1 eV, or by 0.3 for an early metal's d and 0.7 for a metal's p."}, "notes": ["Our DFT code projects the states on free atoms' orbitals, made orthogonal by Löwdin's method, and our own script averages over energy, so counts and shares are approximate.", "A shell's centre is the mean energy of the middle 80% of its filled states, over all its element's atoms, and its marks are the means around their 10% and 90% points. Its count includes its share of the bonds, so a formally empty shell has one too.", "Energies are from the Fermi level, and states are counted down to −12 eV, or −17 for Ga 4s, Ga 4p and Al 3p. A shell may have gaps between its marks, so its centre is a mean and needn't be a level. Weight in a distant band can pull a mark far out, and the centre too.", "Densities of states are of both spins, and are converged to about 5%, except beside narrow peaks and in dips. Those at the Fermi level are averaged over about 0.1 eV, so beside a steep edge they take in its tail.", "The rest of the states lies in shells that aren't named, such as most elements' outer s, or in no orbital, as between the atoms. Most metals' empty p shells aren't projected on, so their neighbours' counts and shares take in part of that weight.", "The empty d shell of Sr is projected on for the shares, and not for the counts.", "The d shell of Sr is wide enough to take in part of the neighbours' states, so its weight at the Fermi level can be too high.", "These states are calculated without spin–orbit coupling, which would split Pt 5d."], "values": {"filled_shells": {"Pt 5d": {"electrons_per_atom": 9.2, "centre_eV": -3.69, "lower_mark_eV": -5.0, "upper_mark_eV": -2.3}, "Ga 4s": {"electrons_per_atom": 1.1, "centre_eV": -6.77, "lower_mark_eV": -9.2, "upper_mark_eV": -1.7}, "Ga 4p": {"electrons_per_atom": 2.5, "centre_eV": -3.22, "lower_mark_eV": -6.8, "upper_mark_eV": -0.6}, "Al 3p": {"electrons_per_atom": 2.2, "centre_eV": -3.26, "lower_mark_eV": -7.0, "upper_mark_eV": -0.4}}, "states_at_the_fermi_level_per_eV_per_atom": 0.48, "mean_states_per_eV_per_atom_in_ranges_from_the_fermi_level": {"−1.5 to 0 eV": 0.42, "−0.3 to 0 eV": 0.46, "0 to 0.3 eV": 0.52, "0 to 1.5 eV": 0.4}, "shares_at_the_fermi_level_percent": {"Al 3p": 43, "Sr 4d": 22, "Pt 5d": 16, "Ga 4p": 6, "Ga 4s": 1, "the rest": 13}, "states_at_the_fermi_level_per_eV_per_atom_of_its_element": {"Sr 4d": 0.53, "Pt 5d": 0.25, "Ga 4s": 0.045, "Ga 4p": 0.26, "Al 3p": 0.52}}, "structure": {"cell": {"a": 4.343, "c": 10.582}, "sites": [["Sr", "2g", 0, 0.5, 0.2471], ["Pt", "1a", 0, 0, 0], ["Pt", "2g", 0, 0.5, 0.6259], ["Ga", "1b", 0.5, 0.5, 0], ["Al", "1c", 0.5, 0.5, 0.5], ["Al", "1d", 0, 0, 0.5], ["Al", "2g", 0, 0.5, 0.8681]], "relaxed_in": "r²SCAN", "starting_structure": "a calculated one from the Alexandria database"}, "ground_state": {"method": "r²SCAN", "program": "our DFT code", "energy_above_hull_meV_per_atom": 59, "magnetic_order": "none"}, "notes_on_the_results": {"notes": ["Within 1.5 eV of the Fermi level the density of states, per eV and atom and averaged over about 0.1 eV, is highest (0.52) at +0.20 eV. Within 1.5 eV of the Fermi level it is lowest (0.27) at +1.40 eV."]}, "run_times": {"this_property": ["Our DFT code, r²SCAN single point with density of states, 2 runs (10 atoms, 256 k-points, 1,575-point k-mesh for the density of states): 24 s each on 16 vCPUs (AMD EPYC).", "Of these, the runs added for the analysis of the shells (methods run: r²SCAN) used 6.4 vCPU-minutes.", "Of these, the runs added for the analysis of the Fermi level (methods run: r²SCAN) used 6.4 vCPU-minutes.", "A calculation may also rest on runs that weren't added for it."]}}